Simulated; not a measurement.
{"formula": "Mg2Pt5Ga", "space_group": "Pbam", "property": "vacancy", "of": {"defect": "Pt vacancy", "site": ["Pt", "2b", 0, 0, 0.5], "charge": 0}, "method": {"name": "r²SCAN supercell, relaxed in a fixed cell", "program": "dft", "known_error": "In 25 pure metals the vacancy's energy was 0.3 eV from the measured one on average and up to 1.1 eV off; no alloy or metallic compound was checked, and of magnetic compounds only two oxides, whose O vacancies were 0.3 and 0.9 eV too high."}, "notes": ["It is in a supercell of 64 atoms that repeats every 9.7 Å.", "In the compound the chemical potential of Pt is at most its element's, and wherever it is lower, the vacancy costs less by as much.", "An element's sites are numbered in the order in which the structure lists them.", "The values leave out spin–orbit coupling."], "values": {"formation_energy_with_its_atom_put_in_its_element_eV": 1.4, "the_same_with_no_atom_moved_eV": 1.59, "element_as": "fcc Pt (space group Fm-3m)", "change_of_net_moment_muB": 0.0}, "structure": {"cell": {"a": 5.5, "b": 10.846, "c": 4.025}, "sites": [["Mg", "4g", 0.1959, 0.1385, 0], ["Pt", "2b", 0, 0, 0.5], ["Pt", "4g", 0.2043, 0.3908, 0], ["Pt", "4h", 0.0482, 0.7427, 0.5], ["Ga", "2d", 0, 0.5, 0.5]], "relaxed_in": "r²SCAN", "starting_structure": "a calculated one from the Alexandria database"}, "ground_state": {"method": "r²SCAN", "program": "dft", "energy_above_hull_meV_per_atom": 0, "magnetic_order": "none"}, "notes_on_the_results": {"notes": ["Of the sites that DFT relaxed, the cheapest is Pt1.", "Relaxing moves the nearest atoms: 4 Mg by 0.13 Å inwards; 2 Ga by 0.02 Å outwards; 6 Pt by 0.01 Å outwards on average.", "A learned potential (PET-OMat) gave DFT its first guesses, and found no other low minimum by pushing the atoms around this vacancy. Also relaxed: Pt3, 0.17 eV higher (its largest move is Mg's 0.13 Å); Pt2, 0.25 eV higher (its largest move is Mg's 0.16 Å). Part of that comparison is only on the relaxation's coarser k-points."]}, "run_times": {"this_property": ["The learned potential PET-OMat, relaxations of a supercell with a vacancy (63 atoms, 3 defect positions): 35 s on 16 vCPUs (AMD EPYC).", "r²SCAN relaxation in a fixed cell, 4 runs (16 k-points, 4 steps): from 25 s to 99 s (both of those: 63 atoms) on 16 vCPUs, summing to 2.9 min.", "r²SCAN single point, 12 runs: from 17 s (16 atoms, 576 k-points) to 4.0 min (63 atoms, 144 k-points) on 16 vCPUs, summing to 14 min.", "r²SCAN single point (16 atoms, 64 k-points): 28 s on 4 vCPUs (Intel Xeon).", "Together these used 4.7 vCPU-hours.", "Its runs, timed or not, include those on the perfect crystal, but not any shared ones behind its element's energy."]}}